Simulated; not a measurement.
{"formula": "Er2SiO4S", "space_group": "Cmce", "property": "large polarons", "method": {"name": "r²SCAN, by Fröhlich's model and Feynman's solution of it, from the band masses, the Born charges and the vibrations at Γ", "program": "our DFT code", "known_error": "In our tests on six simple semiconductors and halides, the electrons' coupling lay within 20% of the value that follows from measurements in five (listed by Devreese, arXiv:cond-mat/0004497) and was half of it in CuCl (whose measured phonon we took from memory), and holes, edges of d or f bands and compounds of Pb, Bi or Po weren't tested; none of those tests used our PAW files with 4f in the core."}, "notes": ["With 4f held in the core, the band edges are those of the other electrons, and the real crystal may have a 4f level between them.", "Masses are in electron masses, at the polar phonons' energy from each band edge, and α is the Fröhlich coupling. The model leaves out short-range forces, which can trap a carrier whatever its α.", "Here k is in the reciprocal vectors of the cell that is given.", "The remaining notes are on the crystal's structure and ground state.", "Er is calculated as trivalent, with its 4f electrons held in the core, so their moment and levels are left out. Its PAW file is pslibrary's, regenerated with an added f projector that was set by agreement with VASP.", "The gap in r²SCAN is usually too narrow, but the 4f levels that are left out, above all Pr's and Tb's, can really lie inside a wide gap, and make the real one narrower still."], "caution": "Some of these results are doubtful; see the notes after them.", "values": {"electron_frohlich_coupling": 3.89, "electron_polaron_binding_meV": 221, "electron_polaron_mass_m_e": 5.4, "hole_frohlich_coupling": 3.11, "hole_polaron_binding_meV": 175, "hole_polaron_mass_m_e": 2.3, "mean_longitudinal_polar_phonon_meV": 54}, "structure": {"cell": {"a": 10.639, "b": 12.254, "c": 6.8}, "sites": [["Er", "8e", 0.25, 0.0604, 0.25], ["Er", "8f", 0, 0.1727, 0.5222], ["Si", "8e", 0.25, 0.3138, 0.25], ["O", "16g", 0.1268, 0.2359, 0.2632], ["O", "16g", 0.225, 0.1063, 0.5638], ["S", "8f", 0, 0.0083, 0.2462]], "relaxed_in": "r²SCAN", "starting_structure": "a calculated one from the Materials Project"}, "ground_state": {"method": "r²SCAN", "program": "our DFT code", "energy_above_hull_meV_per_atom": 3, "magnetic_order_without_4f_moments": "none"}, "notes_on_the_results": {"notes": ["ε∞ is 4.10 and ε₀ is 12.9, and 1/ε∞ − 1/ε₀, as a mean over directions, is 0.166. The longitudinal polar modes that screen most lie between 35 and 125 meV. One mean stands for them only roughly.", "Electrons, at Γ: the conductivity mass is 2.2, and α uses ⟨√m⟩² = 2.0. Summed over the polar modes, α is 3.89, and with a mean phonon of 54 meV the length √(ħ/2mω) is 5.9 Å. The polaron is bound by 221 meV, and its mass is 5.4. So heavy a carrier, with so short a length, may really be a small polaron, which this model doesn't describe.", "Holes, at the zone-boundary point k = (0, 1, 0): the conductivity mass is 0.79, and α uses ⟨√m⟩² = 1.3. Summed over the polar modes, α is 3.11, and with a mean phonon of 54 meV the length √(ħ/2mω) is 7.4 Å. The polaron is bound by 175 meV, and its mass is 2.3. With the band's anisotropy, the coupling adds to the polaron's mass, to first order, as α = 4.78 would in a round band. By direction and band, the masses run from about 0.32 to 21 or more, so one mass stands for them only roughly. At Γ the valence bands are within 0.04 eV of this edge, which a parabola with that conductivity mass wouldn't be, so the holes' values are rough.", "Each band within 0.12 eV of an edge is calculated out to 0.4 Å⁻¹ from it, and interpolated smoothly between the calculated directions. The conductivity mass is from the carriers' mean squared speed in those bands, by Boltzmann's weights. Their kT is set to two fifths of the phonons' energy, so that a parabolic band's current would be carried at that energy.", "For the coupling and the range of masses, a band is taken as a parabola in each direction, which understates α and the polaron's mass where it flattens further out. Where it doesn't reach the phonons' energy, the parabola is fitted where it comes nearest to that, and is rough. In the coupling, a split-off band counts by its Boltzmann factor at 300 K, or is left out if it's over 0.04 eV away and flat in some direction. A polaron's mass is the conductivity mass times the factor that Feynman's whole solution gives for the ellipsoid that best fits its band."]}, "run_times": {"this_property": ["Our DFT code, r²SCAN DFPT Γ-point phonons, permittivity and Born charges with their ground state (32 atoms, 24 k-points, 192-point k-mesh for the field's response in a reduced basis): 8.9 min on 16 vCPUs (AMD EPYC).", "Our DFT code, r²SCAN single point with band energies, 2 runs (32 atoms, 24 k-points, bands at 56 k-points): 11 to 18 s each on 16 vCPUs.", "Our DFT code, r²SCAN single point with band energies (32 atoms, 24 k-points, bands at 169 k-points): 53 s on 16 vCPUs (Intel Xeon).", "Together these used 2.7 vCPU-hours."]}}